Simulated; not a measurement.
{"formula": "K2HgTiS4", "space_group": "I-4", "property": "relaxed structure and formation energy", "method": {"name": "r²SCAN+rVV10", "program": "dft"}, "notes": ["The values with spin–orbit coupling rest on a further run, with no atom moved. All the others leave it out.", "The hull is built from a list of measured and predicted phases of these elements, in the same method. Most of those were relaxed by a learned potential and then loosely by DFT, which in a few left the potential's cell as it was.", "In our tests the cohesive energies of 22 transition metals missed by 0.4 eV per atom on average, and a compound carries its elements' errors in proportion.", "A label such as K1 counts that element's sites, in the structure's order.", "Our list of phases has no other structure of this formula, so none was compared.", "The gap in r²SCAN+rVV10 is typically 20 to 30% too narrow, by our tests."], "structure": {"cell": {"a": 7.235, "c": 8.283}, "sites": [["K", "2a", 0, 0, 0], ["K", "2c", 0, 0.5, 0.25], ["Hg", "2b", 0, 0, 0.5], ["Ti", "2d", 0, 0.5, 0.75], ["S", "8g", 0.1637, 0.2835, 0.6125]], "relaxed_in": "r²SCAN+rVV10", "before_relaxation": {"source": "a calculated one from the Alexandria database", "space_group": "I-4", "cell": {"a": 7.171, "c": 9.134}, "sites": [["K", "2a", 0, 0, 0], ["K", "2c", 0, 0.5, 0.25], ["Hg", "2b", 0, 0, 0.5], ["Ti", "2d", 0, 0.5, 0.75], ["S", "8g", 0.1634, 0.2794, 0.6236]]}}, "values": {"formation_energy_eV_per_atom": -1.191, "energy_above_hull_meV_per_atom": 70, "cohesive_energy_eV_per_atom": 3.67, "band_gap_eV": 1.35, "gap_is_direct": false, "least_direct_gap_eV": 1.41, "density_g_per_cm3": 3.48, "volume_Å3_per_atom": 27.1, "magnetic_order": "none", "formation_energy_with_spin_orbit_eV_per_atom": -1.194, "band_gap_with_spin_orbit_eV": 1.33, "least_direct_gap_with_spin_orbit_eV": 1.4, "dimensions_of_bonding": 3, "is_polar": false, "nearest_neighbours_Å": {"Ti–S": 2.27, "Hg–S": 2.55, "K–S": 3.04}, "neighbours": {"K1": "4 S at 3.04 Å [KS₄, with angles of 95 and 144°]", "K2": "8 S (4 at 3.38 and 4 at 3.59 Å) [KS₈ triangular dodecahedron]", "Hg": "4 S at 2.55 Å [HgS₄, with angles of 98 and 137°]", "Ti": "4 S at 2.27 Å [TiS₄ tetrahedron, angles 105 to 120°]", "S": "1 Ti at 2.27 Å, 1 Hg at 2.55 Å (Ti–S–Hg 120°) and 3 K (1 at 3.04, 1 at 3.38 and 1 at 3.59 Å)"}, "lowest_mixture_of_other_formulas": [{"formula": "K2TiS3", "space_group": "C2/c", "share_of_atoms": 0.75, "formation_energy_eV_per_atom": -1.601, "structure_is_from": "the Materials Project"}, {"formula": "HgS", "space_group": "P3_221", "share_of_atoms": 0.25, "formation_energy_eV_per_atom": -0.242, "structure_is_from": "the Materials Project"}], "energy_above_that_mixture_meV_per_atom": 70}, "notes_on_the_results": {"notes": ["DFT reaches this structure both by itself and after a learned potential has taken the relaxation's first steps. No distortion of lower symmetry was looked for, except any that an order of spins or orbitals brings, so the crystal may be unstable against one.", "Through its 4 S, Hg shares corners with 4 Ti. Through its 4 S, Ti shares corners with 4 Hg. That count leaves out K.", "The formation energy is relative to bcc K, solid Hg, ω-Ti (lower in r²SCAN+rVV10 than its usual form) and orthorhombic S₈.", "No moments survive from a start with parallel spins.", "The band gap is indirect, from a point near k = (0.16, 0.8, 0) to the zone-boundary point k = (0, 0, 1). At their nearest, the two edges' k-points lie 0.22 Å⁻¹ apart. The least direct gap lies at the zone-boundary point k = (0, 0, 1). Here k is in the reciprocal axes of the conventional cell."], "on_the_method": {"known_error": "On compounds with a large volume per atom in our tests, it missed measured formation enthalpies by 0.06 eV per atom and volumes by 1.7% on average. Its competing phases and elements may have used any of our builds. Put on one zero, their energies agreed within 0.13 meV per atom in nine of ten, but about one magnetic run in fifty ended in another state."}}, "run_times": {"relaxation_and_ground_state": ["The learned potential PET-MAD, first guess at the structure, which DFT may not use (8 atoms): 10 s on 4 vCPUs (AMD EPYC).", "r²SCAN+rVV10 single point, 4 runs (8 atoms): from 7 s (3×3×3 k-mesh) to 20 s (4×4×4 k-mesh, spin-polarised) on 4 vCPUs (Intel Xeon), summing to 62 s.", "r²SCAN+rVV10 relaxation, 3 runs (8 atoms): from 13 s (3×3×3 k-mesh, 2 steps) to 19 s (4×4×4 k-mesh, 6 steps) on 4 vCPUs (Intel Xeon), summing to 47 s.", "r²SCAN+rVV10 single point with band energies, 4 runs (8 atoms, 4×4×4 k-mesh): from 12 s (bands at 15 k-points) to 18 s (bands at 42 k-points) on 4 vCPUs (Intel Xeon), summing to 59 s.", "r²SCAN+rVV10+SOC single point with band energies (8 atoms, 3×3×3 k-mesh, bands at 10 k-points): 8 s on 16 vCPUs (Intel Xeon).", "Together these used 14 vCPU-minutes."]}}